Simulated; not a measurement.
{"formula": "C4H5NO3", "space_group": "P2_12_12_1", "property": "spin–orbit splittings at the band edges", "method": {"name": "r²SCAN with spin–orbit coupling", "program": "dft", "known_error": "In our tests on 11 semiconductors with no atom heavier than tellurium, r²SCAN's split-off energies were typically 5% under the measured ones (in Carrier and Wei, arXiv:cond-mat/0403409), while its gaps are usually too narrow, and its spin splittings have had only one test against measurement (Sakano et al., arXiv:1205.3005)."}, "notes": ["The bands, and so the gap, were made self-consistent with spin–orbit coupling, with no atom moved.", "Coordinates of k are in the reciprocal axes of the conventional cell.", "The remaining notes are on the crystal's structure and ground state.", "In a crystal of molecules, the gap in r²SCAN+rVV10 was typically 35 to 45% narrower than by G₀W₀ in our tests."], "values": {"r²SCAN_gap_without_the_coupling_eV": 4.62, "r²SCAN_gap_with_the_coupling_eV": 4.62, "valence_top_at": "near k = (0.12, 0, 0)", "conduction_bottom_at": "near k = (0.12, 0, 0)", "valence_spin_splitting_meV": 0, "conduction_spin_splitting_meV": 0}, "structure": {"cell": {"a": 5.36, "b": 6.984, "c": 12.285}, "sites": [["C", "4a", 0.0384, 0.1011, 0.2059], ["C", "4a", 0.1433, 0.5761, 0.4731], ["C", "4a", 0.176, 0.9593, 0.1363], ["C", "4a", 0.1831, 0.6663, 0.3636], ["H", "4a", 0.0171, 0.7766, 0.9205], ["H", "4a", 0.0169, 0.5362, 0.217], ["H", "4a", 0.1684, 0.2174, 0.2242], ["H", "4a", 0.1404, 0.3847, 0.8306], ["H", "4a", 0.1972, 0.8208, 0.3734], ["O", "4a", 0.1581, 0.8521, 0.9532], ["O", "4a", 0.1384, 0.1346, 0.6598], ["O", "4a", 0.2404, 0.4053, 0.0568], ["N", "4a", 0.0609, 0.9541, 0.0373]], "relaxed_in": "r²SCAN+rVV10", "starting_structure": "a measured one from the Crystallography Open Database"}, "ground_state": {"method": "r²SCAN+rVV10", "program": "dft", "energy_above_hull_meV_per_atom": 297, "magnetic_order": "none"}, "notes_on_the_results": {"notes": ["Without the coupling, neither edge is a threefold level that lies clear of the other bands, so no split-off energy is given.", "Spins at the valence edge: the band's two branches lie within 1 meV of each other. The edge lies 0.147 Å⁻¹ from Γ, where time reversal makes them meet, and 15 meV higher than the band there. That is more than the splitting, so the edge has been moved by something else, and no linear coefficient describes it.", "Spins at the conduction edge: the band's two branches lie within 1 meV of each other. The edge lies 0.195 Å⁻¹ from Γ, where time reversal makes them meet, and 1.0 meV lower than the band there. That is more than the splitting, so the edge has been moved by something else, and no linear coefficient describes it.", "The remaining notes are on the crystal's structure and ground state.", "Its volume ends 6% smaller than in the measured structure from which it began. The calculation leaves out thermal and zero-point expansion.", "Another structure of this formula, a measured one (COD 2015322) in space group P2_1/c, made of separate C₄H₅O₃N molecules whose atoms are bonded differently, lies 80 meV per atom below the crystal."]}, "run_times": {"this_property": ["r²SCAN single point (52 atoms, 24 k-points): 23 s on 4 vCPUs (Intel Xeon).", "r²SCAN single point (52 atoms, 80 k-points): 22 s on 16 vCPUs (Intel Xeon).", "r²SCAN single point with band energies, 3 runs (52 atoms, 24 k-points): from 24 s (bands at 17 k-points) to 33 s (bands at 62 k-points) on 16 vCPUs (Intel Xeon), summing to 87 s.", "r²SCAN+SOC single point with band energies (52 atoms, 24 k-points, with a search for the band edges over many further k-points): 2.4 min on 16 vCPUs (Intel Xeon).", "Together these used 69 vCPU-minutes."]}}